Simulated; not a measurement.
{"property": "adsorption energy", "adsorbate": "Ru(dmbd)(CO)3", "adsorbate_name": "tricarbonyl(2,3-dimethylbutadiene)ruthenium", "adsorbate_formula": "C9H10O3Ru", "surface": "bare monoclinic WO₃(001)", "series": ["Adsorption of compounds of Ru on bare monoclinic WO₃(001), changing the ligands", "Adsorption of Ru(dmbd)(CO)3 on bare oxides, changing the oxide"], "definition": "The energy of the slab with one adsorbate, less those of the relaxed clean slab and the free adsorbate, so that a negative one means binding. It has no zero-point, thermal or spin–orbit term.", "method": "Plane-wave PAW DFT, with a dipole correction and Gaussian smearing of 0.01 eV, extrapolated to none. r²SCAN+rVV10 relaxed the slabs at a cutoff of 570 eV with a shifted 2×2 mesh. rev-vdW-DF2, RPBE-D3, HSE06-D3 and ωB97M-V are self-consistent single points on those structures, at 510 eV (570 for ωB97M-V). D3 is the dftd3 library's, with zero damping for RPBE and Becke–Johnson damping for HSE06. The free adsorbate is in a box, at Γ, relaxed from a conformer that the learned potential OrbMol chose. The DFT code's cutoffs are the middle of a smooth edge, and its single points have its search for lower electronic states. The slab's runs have no spin, and that with the adsorbate was tested for a magnetic state.", "slab": "The slab was cut from the bulk crystal, with 4 layers of octahedra, of which the lowest 2 are held. Half of the outer W keep their upright O. Its back is bare and relaxed. Its cell has 96 O and 32 W, and one adsorbate on one side, which is 0.92 per nm².", "search": "The learned potential PET-MAD with D3 and another learned potential proposed poses from 240 starts and 48 further moves. DFT took a few steps in 14 trials, and went on to relax 5. The search was for the whole molecule, and didn't look for its reactions, whose products may lie much lower. A further search with PET-MAD, from 80 more starts, let the molecule's ligands slip on its metal, and DFT's trials include its best whole poses. Starts were put in contact, so a barrier may lie between the gas and a structure here.", "known_errors": "Against 25 measured energies of small molecules on bare MgO, TiO₂ and ZnO, r²SCAN+rVV10 passed our check. It missed them by 0.12 eV on average (20% of their mean), always binding too strongly, and changes between like cases by 0.08 eV (23%). The other methods' errors in the energies were 9% in rev-vdW-DF2, 17% in RPBE-D3, 24% in HSE06-D3 and 19% in ωB97M-V. None of those adsorbates had Ru, so this case counts as unchecked. In 76 adsorptions of molecules on silicon and, less often, its oxide and nitride, mostly weak ones, the mean differences from our values corrected to CCSD(T) were 8% (0.05 eV) for r²SCAN+rVV10, 10% for rev-vdW-DF2, 12% for ωB97M-V, 15% for RPBE-D3 and 17% for HSE06-D3. In 70 random cases, two searches that were at least as thorough as this one differed by over 0.05 eV in five (by up to 1.2 eV, or about 50%), and in a sixth only one of them found a minimum with the molecule whole. So a lower structure is missed in a few per cent or more. In 25 cases, 1.3 to 2 times the area moved the energy by 0.02 eV on average (1%), and 0.19 at most. In 27 cases on nine crystalline faces, a slab half as thick again moved it by 0.01 eV on average (1%) and 0.08 at most, but on rutile TiO₂(110) the thickness moved it by up to 0.3 eV (12%).", "notes": ["The crystal's relaxed lattice is up to 2.5% from the measured one (Acta Cryst. B 25, 1420), and the slab's W planes lie 3 to 4% further apart than in that relaxed crystal."], "adsorption_energy_eV": {"r²SCAN+rVV10": -1.09, "rev-vdW-DF2": -0.8, "RPBE-D3": -0.75, "HSE06-D3": -1.07, "ωB97M-V": -1.03}, "agreement": "The 5 functionals agree on the sign. They span 0.34 eV, or 31% of r²SCAN+rVV10's value.", "log10_of_the_desorption_rate_per_s": {"about": "Only an estimate, which takes the binding energy for the barrier. Its prefactor of 1e16 per second is assumed, and could be off by two or three powers of ten. Each 0.1 eV of error in the energy is about another, and r²SCAN+rVV10 mostly binds too strongly, so the true rate is probably higher, and may lie outside the range. A reaction may come first.", "150 °C": {"r²SCAN+rVV10": 3, "range_over_the_functionals": [3, 7]}, "300 °C": {"r²SCAN+rVV10": 6, "range_over_the_functionals": [6, 9]}}, "in_r²SCAN+rVV10": {"geometry": {"about": "A bond here is a distance within 0.4 Å of the sum of two covalent radii, or 0.3 Å with H.", "binding": "1 of its O is bonded to 1 W of the surface.", "bonds_to_the_surface": {"adsorbate O (which had bonds to 1 C) to surface W (which had bonds to 5 O)": {"ang": [2.55], "bond_index_ICOBI": [0.11]}}, "height_of_its_lowest_O_over_the_outermost_O_ang": 0.19, "its_most_changed_bonds_free_and_adsorbed_ang": {"Ru–C": [[2.213, 2.245], [1.911, 1.886], [2.214, 2.227], [2.203, 2.198]], "C–O": [[1.146, 1.161], [1.147, 1.154], [1.144, 1.142]]}, "largest_move_in_the_slab_but_for_H_ang": {"O": 0.12}, "shortest_distance_to_its_periodic_images_ang": 4.05}, "parts_of_the_energy_eV": {"straining_the_slab": 0.11, "straining_the_adsorbate": 0.05, "between_its_periodic_images_without_the_slab": -0.03, "joining_the_two_in_those_shapes": -1.22}, "rVV10's_term_within_the_whole_eV": -0.58, "bader_charges_e": {"net_on_the_adsorbate's_atoms": 0.05, "at_its_closest_bonds_before_and_after": {"adsorbate O (which had bonds to 1 C)": [-1.19, -1.24], "surface W (which had bonds to 5 O)": [3.13, 3.15]}}, "dipole_of_the_free_adsorbate_debye": 3.46, "shift_of_the_vacuum_level_on_adsorption_eV": -0.97, "other_relaxed_structures": [{"binding": "Its Ru is bonded to 1 O of the surface; 1 of its C is bonded to 1 O of the surface.", "closest_bonds": ["adsorbate Ru (which had bonds to 7 C) to surface O (which had bonds to 1 W), 2.12 Å", "adsorbate C (which had bonds to 1 C, 2 H and 1 Ru) to surface O (which had bonds to 1 W), 1.43 Å"], "energy_from_the_same_zero_eV": -0.89}], "structure": {"about": "In Å, from the slab's nearest atom, with z along the outward normal.", "cell_ang": [[10.416, 0.0, 0.0], [-0.042, 10.416, 0.0], [0.0, 0.0, 37.0]], "adsorbate": ["Ru 0.73 2.46 2.39", "C -0.39 1.67 4.11", "C 0.20 0.55 3.43", "C -0.65 -0.59 2.95", "C 1.61 0.60 3.23", "C 2.36 -0.45 2.46", "C 2.28 1.75 3.78", "H -1.47 1.71 4.12", "H 0.07 2.06 5.01", "H -1.65 -0.23 2.67", "H -0.22 -1.13 2.12", "H -0.78 -1.29 3.78", "H 1.78 -0.84 1.62", "H 2.61 -1.28 3.11", "H 3.30 -0.04 2.07", "H 3.32 1.87 3.51", "H 2.04 2.09 4.78", "C -0.73 2.54 1.16", "O -1.59 2.62 0.39", "C 2.00 2.75 1.03", "O 2.83 2.97 0.25", "C 0.65 4.28 3.00", "O 0.60 5.35 3.39"], "nearest_atoms_of_the_slab": ["O 0.00 0.00 0.00", "W 2.95 2.65 -2.28", "O 1.46 1.57 -1.72", "W -2.29 2.70 -2.30", "O 1.77 4.13 -2.11", "O 4.05 1.24 -1.72", "O 0.32 5.02 0.05", "O -0.87 3.86 -2.17", "O 4.37 3.82 -2.11", "O -1.15 1.23 -2.17", "O 5.52 -0.23 0.09", "O -3.67 1.54 -1.60", "O -3.43 4.11 -1.67", "O 5.23 5.26 0.10", "O 1.83 -1.10 -1.71", "W 0.33 0.08 -1.66", "W 0.35 5.30 -1.61"]}}, "orbital_levels_from_the_vacuum_eV": {"about": "A thin slab's edges differ from a thick crystal's, and may be those of either face. An empty level within 1.2 eV of the vacuum is left out.", "r²SCAN+rVV10": {"clean_slab_over_the_whole_zone": {"highest_filled": -8.24, "lowest_empty": -6.9}, "free_adsorbate": {"highest_filled": -5.77, "lowest_empty": -1.55}, "clean_slab_on_the_mesh": {"highest_filled": -8.37, "lowest_empty": -6.31}, "with_the_adsorbate_on_the_mesh": {"highest_filled": -5.67, "lowest_empty": -5.35, "shares_of_those_on_the_adsorbate": [0.97, 0.0]}}, "HSE06": {"clean_slab_over_the_whole_zone": {"highest_filled": -8.99, "lowest_empty": -6.78}, "free_adsorbate": {"highest_filled": -6.19}, "clean_slab_on_the_mesh": {"highest_filled": -9.12, "lowest_empty": -6.17}, "with_the_adsorbate_on_the_mesh": {"highest_filled": -6.1, "lowest_empty": -5.27, "shares_of_those_on_the_adsorbate": [0.98, 0.0]}}}, "runs_below": "They are those on the slab with its adsorbate, and any that ran out of memory. The references' had like inputs, and are left out with their warnings. The first steps were stopped after six on purpose, which the DFT code can call a failure.", "run_times": ["relaxations with a learned potential, and not DFT (151 atoms): 53 s on one shared H100.", "search for poses with the learned potential PET-MAD-S 1.6.0 and D3, 2 runs (151 atoms): 1,773 to 2,075 s each on 16 vCPUs (AMD EPYC).", "r²SCAN+rVV10 first steps from several poses in the DFT code, 4 runs (151 atoms): 1,315 to 3,849 s each on 8 vCPUs (Intel Xeon).", "r²SCAN+rVV10 relaxation, 5 runs (151 atoms): 745 to 2,312 s each on 8 vCPUs (AMD EPYC, Intel Xeon).", "r²SCAN+rVV10 single point, 4 runs (151 atoms): 816 to 2,415 s each on 16 vCPUs (AMD EPYC, Intel Xeon).", "r²SCAN+rVV10 relaxation (151 atoms): 3,260 s on 16 vCPUs (Intel Xeon).", "rev-vdW-DF2 and RPBE single points (151 atoms): 158 s on 8 vCPUs (AMD EPYC).", "HSE06 single point (151 atoms): 1,767 s on 16 vCPUs (Intel Xeon).", "run in the DFT code that needed more memory: 3,677 s on 16 vCPUs (Intel Xeon).", "ωB97M-V single point (151 atoms): 3,395 s on 32 vCPUs (AMD EPYC)."]}